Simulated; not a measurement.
{"material": "Mo₂B on Ge(001)", "family": "metallic compounds on silicon and germanium", "design": {"semiconductor": "Ge", "face": "(001)", "contact": "Mo2B"}, "name": "Mo₂B on Ge(001)", "semiconductor": "Ge", "semiconductor_face": "(001)", "contact": "Mo2B", "contact_structure": "relaxed from COD 1511240", "contact_space_group": "I4/mcm", "spin": "none, so any magnetic order is left out", "terminating_element": null, "segregated_element": null, "method": "Periodic cells of alternating semiconductor and contact, each with two interfaces and its own orientation of the contact, which takes the strain. The learned potential PET-MAD chose each cell's endings and arrangement. Our DFT code then relaxed all but the semiconductor's middle in r²SCAN (PAW, 480 eV). A barrier joins r²SCAN's Fermi level to the bulk's HSE06 band edges through the electrostatic potential in that middle, with spin–orbit coupling in the valence edge. It and the interface energy are means of the cell's two interfaces. The interface energy is against the bulk semiconductor and the strained contact, whose strain energy is the learned potential's, at the chemical potentials given, which are in the middle of any range that is left free, and against the pure element for any added atoms. That with no reservoir has each cell at the potentials that favour it least, of those that the two crystals allow. A relaxation has settled once its forces are under 0.12 eV/Å and the next step promises under 0.03 eV, or once they are under 0.35 eV/Å and two steps have gained under 0.03 eV.", "check_against_measurements": {"summary": "This method failed its comparison with measurements on such contacts. Against published barriers of 12 compound contacts on Si and Ge, half of them sputtered nitrides and most with one reading, it was 0.30 eV off (root mean square). The difference between two contacts was 0.36 eV off, which is worse than the 0.26 eV of predicting none, and had the right sign in only 7 of 18 pairs that differ by 0.2 eV or more. Three of the nitrides, including the worst miss, had an amorphous layer at the interface, which the calculation lacks, but it fails without them too. SiGe and interface energies are unchecked. So these values are this method's, and aren't known to be a real contact's.", "properties": {}}, "known_limit": "In the comparison with measurements, six of the seven contacts on Ge whose electron barriers were calculated under 0.35 eV measure 0.49 to 0.60 eV. So a low calculated electron barrier on Ge, or a high one for holes, is probably not a real contact's.", "notes": ["every interface is clean and at 0 K; the search lets the outer 3 to 4 Å of each crystal mix, which for a reactive metal can take up most or all of the contact, as that may be only 11 Å thick", "the search is short and can miss the lowest arrangement, and the barriers have no image lowering or band bending", "the k-mesh is shifted to leave out the zone's centre, so states at a band's very edge aren't sampled; a negative barrier means that the Fermi level lies in the band, and its size is rough", "VASP supplied the band edges' small steps from the k-mesh to the true extrema, and the spin–orbit shift"], "caution": "Some of these results are doubtful; see the notes after them.", "electron_barrier_eV": 0.59, "hole_barrier_eV": 0.06, "hse06_band_gap_eV": 0.65, "interface_energy_J_per_m2": 1.54, "interface_energy_with_no_reservoir_J_per_m2": 1.71, "values_are": "means over the cells", "cells_without_a_result": 0, "barrier_standard_error_eV": 0.07, "barrier_standard_error_is": "from the 0.14 eV by which such a contact's cells usually scatter", "chemical_potentials_against_the_elements_eV": {"Ge": 0.0, "Mo": -0.25, "B": -0.49}, "cells": [{"contact_face": "(110)", "contact_strains_percent": [2.5, 1.4], "area_angstrom2": 96.6, "formula": "B30Ge95Mo70", "electron_barrier_eV": 0.51, "hole_barrier_eV": 0.14, "interface_energy_J_per_m2": 1.54, "rough_electron_barriers_at_the_semiconductors_upper_and_lower_faces_from_the_field_in_its_middle_eV": [0.59, 0.44], "k_mesh": [4, 2, 1], "largest_force_eV_per_angstrom": 0.076, "relaxation_settled": true, "thickest_mixed_layer_angstrom": 0.0, "contact_atoms": 100, "contact_atoms_over_3.6_angstrom_from_the_semiconductors": 70, "structure_from_the_learned_potential": {"lattice_angstrom": [[-8.027, 0.0, 0.0], [-4.013, -12.04, 0.0], [3.911, 4.631, 35.368]], "species": ["Mo", "Mo", "Mo", "Mo", "Mo", "B", "B", "B", "B", "B", "B", "B", "B", "B", "B", "Mo", "Mo", "Mo", "Mo", "Mo", "Mo", "Mo", "Mo", "Mo", "Mo", "Mo", "Mo", "Mo", "Mo", "Mo", "Ge", "Ge", "Ge", "Ge", "Ge", "Ge", "Ge", "Ge", "Ge", "Ge", "Ge", "Ge", "Ge", "Ge", "Ge", "Ge", "Ge", "Ge", "Ge", "Ge", "Ge", "Ge", "Ge", "Ge", "Ge", "Ge", "Ge", "Ge", "Ge", "Ge", "Ge", "Ge", "Ge", "Ge", "Ge", "Ge", "Ge", "Ge", "Ge", "Ge", "Ge", "Ge", "Ge", "Ge", "Ge", "Ge", "Ge", "Ge", "Ge", "Ge", "Ge", "Ge", "Ge", "Ge", "Ge", "Ge", "Ge", "Ge", "Ge", "Ge", "Ge", "Ge", "Ge", "Ge", "Ge", "Ge", "Ge", "Ge", "Ge", "Ge", "Ge", "Ge", "Ge", "Ge", "Ge", "Ge", "Ge", "Ge", "Ge", "Ge", "Ge", "Ge", "Ge", "Ge", "Ge", "Ge", "Ge", "Ge", "Ge", "Ge", "Ge", "Ge", "Ge", "Ge", "Ge", "Mo", "Mo", "Mo", "Mo", "Mo", "Mo", "Mo", "Mo", "Mo", "Mo", "Mo", "Mo", "Mo", "Mo", "Mo", "B", "B", "B", "B", "B", "B", "B", "B", "B", "B", "Mo", "Mo", "Mo", "Mo", "Mo", "Mo", "Mo", "Mo", "Mo", "Mo", "Mo", "Mo", "Mo", "Mo", "Mo", "Mo", "Mo", "Mo", "Mo", "Mo", "B", "B", "B", "B", "B", "B", "B", "B", "B", "B", "Mo", "Mo", "Mo", "Mo", "Mo", "Mo", "Mo", "Mo", "Mo", "Mo", "Mo", "Mo", "Mo", "Mo", "Mo"], "cartesian_positions_angstrom": [[-8.014, -1.04, -15.223], [-4.01, -3.422, -15.214], [-4.009, -8.252, -15.152], [-8.009, -10.634, -15.159], [-8.007, -5.874, -15.154], [-5.924, -4.825, -14.6], [-1.92, -4.392, -14.6], [-5.938, -0.071, -14.6], [-5.919, -11.688, -14.589], [-5.932, -2.021, -14.59], [-1.915, -2.429, -14.578], [-5.936, -9.682, -14.541], [-5.935, -6.834, -14.535], [-9.926, -9.244, -14.526], [-9.927, -7.267, -14.516], [-3.824, -10.694, -14.019], [-3.822, -5.809, -14.008], [-7.846, -3.442, -14.016], [-3.837, -1.016, -14.018], [-7.85, -8.244, -13.778], [-5.186, -8.261, -12.788], [-5.236, -3.42, -12.802], [-9.346, -10.764, -12.778], [-9.395, -5.736, -12.754], [-1.243, -1.049, -12.728], [-2.602, -3.373, -12.645], [-6.61, -1.095, -12.618], [-6.519, -10.717, -12.598], [-10.618, -8.28, -12.599], [-6.503, -5.76, -12.592], [-3.983, -6.066, -11.492], [-3.952, -10.796, -11.498], [-3.999, -1.042, -11.48], [-7.954, -3.437, -11.463], [-8.068, -7.036, -11.046], [-8.084, -9.418, -11.016], [-1.963, -1.957, -10.21], [-6.058, -1.997, -10.153], [-5.89, -10.091, -9.974], [-5.977, -5.993, -9.944], [-2.068, -6.0, -9.938], [-10.186, -10.088, -9.912], [-1.994, -3.914, -8.61], [-5.966, -3.939, -8.574], [-6.019, -0.073, -8.519], [-5.93, -8.04, -8.541], [-1.985, -0.055, -8.542], [-10.15, -8.033, -8.493], [-8.027, -8.04, -7.175], [-8.008, -3.979, -7.166], [-4.0, -0.007, -7.117], [-3.976, -3.966, -7.13], [0.004, -0.033, -7.099], [-4.038, -8.025, -7.009], [-8.024, -6.016, -5.728], [-8.025, -2.021, -5.674], [-4.014, -5.974, -5.673], [-4.009, -1.994, -5.673], [-8.023, -10.024, -5.698], [-4.016, -10.064, -5.661], [-6.02, -10.033, -4.257], [-6.02, -6.02, -4.257], [-10.033, -10.033, -4.257], [-2.007, -6.02, -4.257], [-2.007, -2.007, -4.257], [-6.02, -2.007, -4.257], [-6.02, -8.027, -2.838], [-6.02, -4.013, -2.838], [-10.033, -8.027, -2.838], [-2.007, -4.013, -2.838], [-2.007, 0.0, -2.838], [-6.02, 0.0, -2.838], [-4.013, -12.04, -1.419], [-4.013, -8.027, -1.419], [-8.027, -12.04, -1.419], [-8.027, -8.027, -1.419], [-8.027, -4.013, -1.419], [-4.013, -4.013, -1.419], [-4.013, -10.033, 0.0], [-4.013, -6.02, 0.0], [-8.027, -10.033, 0.0], [-8.027, -6.02, 0.0], [-8.027, -2.007, 0.0], [-4.013, -2.007, 0.0], [-6.02, -2.007, 1.419], [-10.033, -10.033, 1.419], [-2.007, -2.007, 1.419], [-6.02, -10.033, 1.419], [-6.02, -6.02, 1.419], [-2.007, -6.02, 1.419], [-6.02, 0.0, 2.838], [-10.033, -8.027, 2.838], [-2.007, 0.0, 2.838], [-6.02, -8.027, 2.838], [-6.02, -4.013, 2.838], [-2.007, -4.013, 2.838], [-4.013, -4.013, 4.257], [-8.027, -12.04, 4.257], [-8.027, -4.013, 4.257], [-4.013, -12.04, 4.257], [-4.013, -8.027, 4.257], [-8.027, -8.027, 4.257], [-4.017, -1.986, 5.692], [-8.03, -10.046, 5.664], [-8.029, -1.995, 5.667], [-4.018, -10.056, 5.689], [-4.02, -6.021, 5.726], [-8.001, -6.02, 5.693], [-10.019, -10.074, 7.098], [-1.989, -1.976, 7.102], [-6.046, -10.054, 7.097], [-9.996, -6.021, 7.129], [-6.046, -2.0, 7.103], [-6.038, -6.027, 7.201], [-10.152, -8.05, 8.532], [-2.125, -3.996, 8.538], [-5.983, -8.073, 8.616], [-5.964, -3.985, 8.619], [-10.075, -12.058, 8.66], [-2.053, 0.012, 8.657], [-3.999, -6.084, 9.91], [-4.046, -1.178, 9.914], [-4.046, -10.884, 9.911], [-8.083, -3.531, 9.922], [-8.09, -8.577, 9.915], [-6.682, -6.021, 11.06], [-10.707, -8.428, 11.036], [-2.687, -3.628, 11.042], [-6.703, -10.872, 11.076], [-6.706, -1.195, 11.081], [-5.406, -8.438, 11.143], [-5.404, -3.616, 11.148], [-1.344, -1.221, 11.219], [-9.37, -10.848, 11.216], [-9.367, -6.024, 11.233], [-3.921, -6.029, 12.452], [-7.942, -3.613, 12.454], [-7.941, -8.447, 12.447], [-3.934, -10.837, 12.452], [-3.933, -1.23, 12.455], [-6.025, -5.03, 12.999], [-6.028, -7.024, 12.998], [-2.021, -4.604, 13.016], [-10.046, -7.451, 13.011], [-6.034, -11.844, 13.019], [-6.032, -0.227, 13.02], [-2.019, -2.63, 13.019], [-6.022, -9.844, 13.015], [-10.046, -9.432, 13.014], [-6.024, -2.216, 13.022], [-8.128, -6.029, 13.616], [-8.122, -1.215, 13.644], [-8.121, -10.85, 13.638], [-4.091, -8.435, 13.657], [-4.09, -3.623, 13.667], [-6.661, -3.623, 14.922], [-2.647, -6.026, 14.933], [-6.66, -8.436, 14.911], [-10.675, -10.848, 14.924], [-2.648, -1.218, 14.936], [-5.373, -1.217, 15.019], [-1.351, -3.62, 15.011], [-5.377, -6.024, 15.009], [-9.379, -8.436, 15.002], [-5.371, -10.848, 15.008], [-4.021, -3.621, 16.304], [-8.033, -6.02, 16.298], [-4.018, -8.432, 16.282], [-8.033, -10.849, 16.291], [-8.032, -1.226, 16.306], [-10.054, -9.63, 16.899], [-6.04, -12.052, 16.91], [-6.035, -2.446, 16.927], [-2.032, -4.78, 16.928], [-6.038, -7.227, 16.903], [-10.054, -12.057, 16.912], [-2.034, -2.461, 16.93], [-6.035, -4.795, 16.924], [-10.054, -7.236, 16.907], [-6.042, -9.637, 16.898], [-4.02, -10.845, 17.508], [-4.017, -1.222, 17.544], [-8.033, -3.622, 17.544], [-4.017, -6.02, 17.535], [-8.031, -8.434, 17.512], [-6.665, -1.214, 18.895], [-2.664, -3.622, 18.946], [-6.665, -6.028, 18.885], [-10.679, -8.431, 18.882], [-6.666, -10.85, 18.878], [-9.384, -10.842, 18.795], [-1.357, -1.222, 18.813], [-5.355, -3.621, 18.862], [-9.385, -6.022, 18.81], [-5.368, -8.435, 18.793]]}, "structure_relaxed_in_r2scan": {"lattice_angstrom": [[-8.027, 0.0, 0.0], [-4.013, -12.04, 0.0], [3.891, 4.615, 35.396]], "species": ["Mo", "Mo", "Mo", "Mo", "Mo", "B", "B", "B", "B", "B", "B", "B", "B", "B", "B", "Mo", "Mo", "Mo", "Mo", "Mo", "Mo", "Mo", "Mo", "Mo", "Mo", "Mo", "Mo", "Mo", "Mo", "Mo", "Ge", "Ge", "Ge", "Ge", "Ge", "Ge", "Ge", "Ge", "Ge", "Ge", "Ge", "Ge", "Ge", "Ge", "Ge", "Ge", "Ge", "Ge", "Ge", "Ge", "Ge", "Ge", "Ge", "Ge", "Ge", "Ge", "Ge", "Ge", "Ge", "Ge", "Ge", "Ge", "Ge", "Ge", "Ge", "Ge", "Ge", "Ge", "Ge", "Ge", "Ge", "Ge", "Ge", "Ge", "Ge", "Ge", "Ge", "Ge", "Ge", "Ge", "Ge", "Ge", "Ge", "Ge", "Ge", "Ge", "Ge", "Ge", "Ge", "Ge", "Ge", "Ge", "Ge", "Ge", "Ge", "Ge", "Ge", "Ge", "Ge", "Ge", "Ge", "Ge", "Ge", "Ge", "Ge", "Ge", "Ge", "Ge", "Ge", "Ge", "Ge", "Ge", "Ge", "Ge", "Ge", "Ge", "Ge", "Ge", "Ge", "Ge", "Ge", "Ge", "Ge", "Ge", "Ge", "Mo", "Mo", "Mo", "Mo", "Mo", "Mo", "Mo", "Mo", "Mo", "Mo", "Mo", "Mo", "Mo", "Mo", "Mo", "B", "B", "B", "B", "B", "B", "B", "B", "B", "B", "Mo", "Mo", "Mo", "Mo", "Mo", "Mo", "Mo", "Mo", "Mo", "Mo", "Mo", "Mo", "Mo", "Mo", "Mo", "Mo", "Mo", "Mo", "Mo", "Mo", "B", "B", "B", "B", "B", "B", "B", "B", "B", "B", "Mo", "Mo", "Mo", "Mo", "Mo", "Mo", "Mo", "Mo", "Mo", "Mo", "Mo", "Mo", "Mo", "Mo", "Mo"], "cartesian_positions_angstrom": [[-7.991, -1.023, -15.236], [-3.99, -3.406, -15.242], [-3.98, -8.233, -15.19], [-7.984, -10.63, -15.193], [-7.995, -5.852, -15.2], [-5.904, -4.851, -14.644], [-1.9, -4.365, -14.656], [-5.922, -0.074, -14.637], [-5.893, -11.628, -14.616], [-5.916, -1.997, -14.616], [-1.885, -2.422, -14.622], [-5.91, -9.699, -14.564], [-5.922, -6.779, -14.577], [-9.889, -9.235, -14.581], [-9.895, -7.247, -14.57], [-3.792, -10.689, -14.039], [-3.797, -5.799, -14.056], [-7.826, -3.454, -14.07], [-3.806, -0.982, -14.048], [-7.843, -8.218, -13.792], [-5.15, -8.231, -12.859], [-5.199, -3.421, -12.862], [-9.285, -10.764, -12.845], [-9.349, -5.7, -12.825], [-1.222, -1.011, -12.779], [-2.594, -3.361, -12.69], [-6.566, -1.086, -12.619], [-6.502, -10.693, -12.59], [-10.612, -8.259, -12.682], [-6.484, -5.742, -12.606], [-3.975, -5.917, -11.509], [-3.942, -10.725, -11.5], [-3.996, -0.972, -11.476], [-7.948, -3.439, -11.512], [-8.103, -7.023, -11.022], [-8.151, -9.412, -10.971], [-1.964, -1.956, -10.218], [-6.121, -2.019, -10.141], [-5.978, -10.097, -9.941], [-6.026, -6.042, -9.928], [-2.101, -6.018, -9.896], [-10.236, -10.119, -9.821], [-1.992, -3.915, -8.607], [-5.987, -3.974, -8.589], [-6.038, -0.124, -8.484], [-5.937, -8.061, -8.528], [-1.994, -0.074, -8.542], [-10.165, -8.043, -8.464], [-8.033, -8.051, -7.165], [-8.012, -3.978, -7.152], [-4.004, -0.048, -7.102], [-3.988, -3.993, -7.138], [-0.014, -0.032, -7.074], [-4.052, -8.031, -6.986], [-8.026, -6.02, -5.724], [-8.028, -2.027, -5.662], [-4.017, -5.98, -5.667], [-4.01, -2.025, -5.668], [-8.025, -10.043, -5.703], [-4.02, -10.067, -5.651], [-6.02, -10.033, -4.257], [-6.02, -6.02, -4.257], [-10.033, -10.033, -4.257], [-2.007, -6.02, -4.257], [-2.007, -2.007, -4.257], [-6.02, -2.007, -4.257], [-6.02, -8.027, -2.838], [-6.02, -4.013, -2.838], [-10.033, -8.027, -2.838], [-2.007, -4.013, -2.838], [-2.007, 0.0, -2.838], [-6.02, 0.0, -2.838], [-4.013, -12.04, -1.419], [-4.013, -8.027, -1.419], [-8.027, -12.04, -1.419], [-8.027, -8.027, -1.419], [-8.027, -4.013, -1.419], [-4.013, -4.013, -1.419], [-4.013, -10.033, 0.0], [-4.013, -6.02, 0.0], [-8.027, -10.033, 0.0], [-8.027, -6.02, 0.0], [-8.027, -2.007, 0.0], [-4.013, -2.007, 0.0], [-6.02, -2.007, 1.419], [-10.033, -10.033, 1.419], [-2.007, -2.007, 1.419], [-6.02, -10.033, 1.419], [-6.02, -6.02, 1.419], [-2.007, -6.02, 1.419], [-6.02, 0.0, 2.838], [-10.033, -8.027, 2.838], [-2.007, 0.0, 2.838], [-6.02, -8.027, 2.838], [-6.02, -4.013, 2.838], [-2.007, -4.013, 2.838], [-4.013, -4.013, 4.257], [-8.027, -12.04, 4.257], [-8.027, -4.013, 4.257], [-4.013, -12.04, 4.257], [-4.013, -8.027, 4.257], [-8.027, -8.027, 4.257], [-4.027, -1.979, 5.685], [-8.029, -10.043, 5.666], [-8.021, -1.996, 5.664], [-4.031, -10.061, 5.685], [-4.019, -6.021, 5.706], [-7.988, -6.02, 5.674], [-10.028, -10.056, 7.099], [-1.995, -1.982, 7.094], [-6.05, -10.06, 7.129], [-9.989, -6.019, 7.091], [-6.045, -1.98, 7.13], [-6.031, -6.018, 7.192], [-10.154, -8.026, 8.505], [-2.127, -4.007, 8.494], [-5.982, -8.058, 8.631], [-5.971, -3.977, 8.633], [-10.111, -12.02, 8.673], [-2.085, -0.026, 8.67], [-3.977, -6.065, 9.961], [-4.041, -1.3, 9.913], [-4.044, -10.745, 9.905], [-8.116, -3.484, 9.92], [-8.116, -8.609, 9.923], [-6.719, -6.028, 11.128], [-10.686, -8.407, 11.011], [-2.671, -3.659, 10.997], [-6.697, -10.889, 11.074], [-6.69, -1.181, 11.075], [-5.428, -8.434, 11.172], [-5.422, -3.619, 11.181], [-1.33, -1.229, 11.252], [-9.353, -10.84, 11.258], [-9.338, -6.026, 11.301], [-3.916, -6.03, 12.51], [-7.93, -3.602, 12.473], [-7.926, -8.456, 12.477], [-3.92, -10.815, 12.463], [-3.917, -1.244, 12.479], [-6.002, -5.05, 13.051], [-6.0, -7.011, 13.054], [-2.022, -4.595, 13.039], [-10.047, -7.458, 13.04], [-6.014, -11.834, 13.043], [-6.021, -0.235, 13.045], [-2.019, -2.651, 13.033], [-6.012, -9.867, 13.041], [-10.044, -9.412, 13.038], [-6.017, -2.189, 13.048], [-8.116, -6.028, 13.653], [-8.116, -1.213, 13.655], [-8.11, -10.845, 13.653], [-4.076, -8.437, 13.667], [-4.079, -3.619, 13.676], [-6.659, -3.623, 14.919], [-2.635, -6.023, 14.959], [-6.656, -8.44, 14.916], [-10.669, -10.84, 14.927], [-2.638, -1.23, 14.938], [-5.373, -1.216, 15.038], [-1.341, -3.617, 15.023], [-5.371, -6.022, 15.051], [-9.375, -8.436, 15.022], [-5.361, -10.844, 15.022], [-4.029, -3.628, 16.311], [-8.038, -6.028, 16.327], [-4.025, -8.427, 16.3], [-8.037, -10.859, 16.293], [-8.03, -1.22, 16.314], [-10.059, -9.621, 16.909], [-6.045, -12.029, 16.91], [-6.041, -2.473, 16.925], [-2.04, -4.729, 16.946], [-6.049, -7.24, 16.918], [-10.057, -12.049, 16.919], [-2.04, -2.515, 16.941], [-6.046, -4.774, 16.934], [-10.056, -7.265, 16.927], [-6.047, -9.649, 16.905], [-4.016, -10.844, 17.512], [-4.014, -1.219, 17.536], [-8.032, -3.621, 17.535], [-4.018, -6.024, 17.541], [-8.03, -8.444, 17.519], [-6.661, -1.22, 18.906], [-2.664, -3.625, 18.988], [-6.663, -6.035, 18.912], [-10.671, -8.43, 18.907], [-6.663, -10.854, 18.887], [-9.378, -10.842, 18.785], [-1.358, -1.223, 18.786], [-5.348, -3.62, 18.855], [-9.382, -6.018, 18.798], [-5.367, -8.433, 18.795]]}}, {"contact_face": "(001)", "contact_strains_percent": [2.5, 2.5], "area_angstrom2": 64.4, "formula": "B21Ge67Mo48", "electron_barrier_eV": 0.59, "hole_barrier_eV": 0.07, "interface_energy_J_per_m2": 1.55, "rough_electron_barriers_at_the_semiconductors_upper_and_lower_faces_from_the_field_in_its_middle_eV": [0.53, 0.64], "depth_of_the_deepest_atom_whose_bonding_differs_from_the_bulks_angstrom": 4.2, "k_mesh": [4, 4, 1], "largest_force_eV_per_angstrom": 0.066, "relaxation_settled": true, "thickest_mixed_layer_angstrom": 0.0, "contact_atoms": 69, "contact_atoms_over_3.6_angstrom_from_the_semiconductors": 45, "structure_from_the_learned_potential": {"lattice_angstrom": [[8.027, 0.0, 0.0], [0.0, 8.027, 0.0], [3.423, -2.198, 36.928]], "species": ["Mo", "Mo", "Mo", "Mo", "Mo", "Mo", "Mo", "Mo", "B", "B", "B", "B", "Mo", "Mo", "Mo", "Mo", "Mo", "Mo", "Mo", "Mo", "Ge", "Ge", "Ge", "Ge", "Ge", "Ge", "Ge", "Ge", "Ge", "Ge", "Ge", "Ge", "Ge", "Ge", "Ge", "Ge", "Ge", "Ge", "Ge", "Ge", "Ge", "Ge", "Ge", "Ge", "Ge", "Ge", "Ge", "Ge", "Ge", "Ge", "Ge", "Ge", "Ge", "Ge", "Ge", "Ge", "Ge", "Ge", "Ge", "Ge", "Ge", "Ge", "Ge", "Ge", "Ge", "Ge", "Ge", "Ge", "Ge", "Ge", "Ge", "Ge", "Ge", "Ge", "Ge", "Ge", "Ge", "Ge", "Ge", "Ge", "Ge", "Ge", "Ge", "Ge", "Ge", "Ge", "Ge", "B", "Mo", "Mo", "Mo", "Mo", "Mo", "Mo", "Mo", "Mo", "B", "B", "B", "B", "Mo", "Mo", "Mo", "Mo", "Mo", "Mo", "Mo", "Mo", "B", "B", "B", "B", "Mo", "Mo", "Mo", "Mo", "Mo", "Mo", "Mo", "Mo", "B", "B", "B", "B", "Mo", "Mo", "Mo", "Mo", "Mo", "Mo", "Mo", "Mo", "B", "B", "B", "B"], "cartesian_positions_angstrom": [[1.917, 7.248, -16.595], [6.019, 0.542, -16.596], [3.309, 1.935, -16.592], [0.61, 1.841, -16.585], [2.009, 4.544, -16.587], [5.92, 3.25, -16.568], [7.337, 5.942, -16.556], [4.603, 5.851, -16.546], [7.999, 7.906, -15.361], [7.978, 3.877, -15.592], [3.974, 7.913, -15.58], [3.972, 3.891, -15.3], [4.622, 1.846, -14.313], [5.963, 7.305, -14.304], [0.614, 5.842, -14.295], [3.319, 5.952, -14.293], [2.005, 0.476, -14.277], [7.378, 1.888, -14.271], [1.912, 3.282, -14.27], [6.038, 4.52, -14.255], [7.978, 7.798, -12.694], [3.885, 0.038, -12.585], [8.041, 4.018, -12.514], [3.772, 3.86, -12.62], [5.923, 2.502, -12.196], [5.135, 5.982, -12.21], [1.428, 1.855, -12.124], [0.366, 6.0, -11.011], [2.593, 6.0, -10.01], [6.131, 6.003, -9.943], [2.627, 1.987, -9.866], [5.228, 2.046, -9.867], [2.047, 4.048, -8.562], [5.975, 0.035, -8.586], [2.096, 7.961, -8.562], [5.93, 4.004, -8.508], [0.019, 0.034, -7.197], [8.02, 3.976, -7.17], [4.027, 8.013, -7.061], [3.97, 4.044, -7.034], [4.016, 6.034, -5.634], [4.021, 2.01, -5.664], [-0.007, 6.025, -5.74], [-0.001, 2.0, -5.701], [6.02, 2.007, -4.257], [6.02, 6.02, -4.257], [2.007, 2.007, -4.257], [2.007, 6.02, -4.257], [6.02, 4.013, -2.838], [6.02, 8.027, -2.838], [2.007, 4.013, -2.838], [2.007, 8.027, -2.838], [0.0, 0.0, -1.419], [0.0, 4.013, -1.419], [4.013, 0.0, -1.419], [4.013, 4.013, -1.419], [0.0, 2.007, 0.0], [0.0, 6.02, 0.0], [4.013, 2.007, 0.0], [4.013, 6.02, 0.0], [2.007, 6.02, 1.419], [2.007, 2.007, 1.419], [6.02, 6.02, 1.419], [6.02, 2.007, 1.419], [2.007, 8.027, 2.838], [2.007, 4.013, 2.838], [6.02, 8.027, 2.838], [6.02, 4.013, 2.838], [4.013, 4.013, 4.257], [4.013, 0.0, 4.257], [8.027, 4.013, 4.257], [8.027, 0.0, 4.257], [4.035, 5.995, 5.697], [4.007, 2.026, 5.706], [8.035, 6.041, 5.671], [7.981, 1.987, 5.697], [6.06, 5.997, 7.114], [1.989, 1.978, 7.136], [2.007, 5.942, 7.165], [6.003, 2.006, 7.238], [5.641, 7.896, 8.675], [1.412, 3.96, 8.662], [6.257, 4.095, 8.762], [1.873, 7.92, 8.746], [3.398, 1.845, 9.57], [3.459, 5.578, 9.51], [7.482, 1.535, 9.542], [7.357, 5.751, 10.351], [4.0, 7.684, 10.883], [7.988, 3.697, 10.896], [1.33, 6.319, 11.039], [5.413, 2.342, 11.072], [2.67, 3.717, 11.068], [5.38, 5.016, 11.084], [6.706, 7.674, 11.078], [1.368, 0.976, 11.093], [7.386, 5.667, 12.151], [3.386, 5.711, 12.304], [3.39, 1.677, 12.106], [7.41, 1.686, 12.318], [5.345, 1.045, 13.307], [2.747, 7.755, 13.312], [1.336, 5.051, 13.317], [6.747, 3.73, 13.334], [1.418, 2.354, 13.335], [5.421, 6.374, 13.346], [4.04, 3.66, 13.348], [8.063, 7.672, 13.365], [7.39, 1.689, 14.304], [3.373, 5.706, 14.3], [7.392, 5.702, 14.67], [3.381, 1.689, 14.656], [4.016, 7.649, 15.666], [8.034, 3.637, 15.672], [5.329, 5.059, 15.671], [1.316, 1.052, 15.668], [6.744, 7.768, 15.678], [2.736, 3.757, 15.674], [5.447, 2.334, 15.672], [1.433, 6.348, 15.676], [7.394, 5.704, 16.638], [3.38, 1.691, 16.633], [7.395, 1.692, 17.035], [3.38, 5.704, 17.036], [4.02, 3.638, 18.003], [8.034, 7.653, 18.004], [5.325, 1.051, 18.001], [1.314, 5.057, 18.005], [6.749, 3.759, 18.004], [2.738, 7.772, 18.008], [5.444, 6.348, 18.002], [1.435, 2.332, 18.01], [7.393, 1.696, 18.997], [3.377, 5.703, 19.007], [7.394, 5.702, 19.371], [3.375, 1.694, 19.382]]}, "structure_relaxed_in_r2scan": {"lattice_angstrom": [[8.027, 0.0, 0.0], [0.0, 8.027, 0.0], [3.461, -2.206, 36.978]], "species": ["Mo", "Mo", "Mo", "Mo", "Mo", "Mo", "Mo", "Mo", "B", "B", "B", "B", "Mo", "Mo", "Mo", "Mo", "Mo", "Mo", "Mo", "Mo", "Ge", "Ge", "Ge", "Ge", "Ge", "Ge", "Ge", "Ge", "Ge", "Ge", "Ge", "Ge", "Ge", "Ge", "Ge", "Ge", "Ge", "Ge", "Ge", "Ge", "Ge", "Ge", "Ge", "Ge", "Ge", "Ge", "Ge", "Ge", "Ge", "Ge", "Ge", "Ge", "Ge", "Ge", "Ge", "Ge", "Ge", "Ge", "Ge", "Ge", "Ge", "Ge", "Ge", "Ge", "Ge", "Ge", "Ge", "Ge", "Ge", "Ge", "Ge", "Ge", "Ge", "Ge", "Ge", "Ge", "Ge", "Ge", "Ge", "Ge", "Ge", "Ge", "Ge", "Ge", "Ge", "Ge", "Ge", "B", "Mo", "Mo", "Mo", "Mo", "Mo", "Mo", "Mo", "Mo", "B", "B", "B", "B", "Mo", "Mo", "Mo", "Mo", "Mo", "Mo", "Mo", "Mo", "B", "B", "B", "B", "Mo", "Mo", "Mo", "Mo", "Mo", "Mo", "Mo", "Mo", "B", "B", "B", "B", "Mo", "Mo", "Mo", "Mo", "Mo", "Mo", "Mo", "Mo", "B", "B", "B", "B"], "cartesian_positions_angstrom": [[1.895, 7.251, -16.616], [6.011, 0.522, -16.606], [3.29, 1.936, -16.602], [0.588, 1.82, -16.602], [2.0, 4.53, -16.61], [5.9, 3.23, -16.594], [7.327, 5.937, -16.586], [4.584, 5.832, -16.57], [7.964, 7.908, -15.377], [7.952, 3.854, -15.61], [3.952, 7.908, -15.6], [3.963, 3.884, -15.317], [4.598, 1.844, -14.323], [5.936, 7.303, -14.302], [0.586, 5.832, -14.342], [3.32, 5.938, -14.312], [1.967, 0.45, -14.294], [7.34, 1.875, -14.267], [1.881, 3.276, -14.302], [6.031, 4.507, -14.283], [7.958, 7.785, -12.676], [3.848, -0.001, -12.607], [8.047, 4.038, -12.508], [3.722, 3.86, -12.622], [5.884, 2.468, -12.187], [5.174, 5.94, -12.208], [1.509, 1.864, -12.125], [0.356, 6.0, -10.934], [2.621, 6.038, -10.035], [6.118, 5.993, -9.916], [2.654, 2.006, -9.846], [5.24, 2.045, -9.85], [2.073, 4.073, -8.577], [5.969, 0.037, -8.58], [2.087, 7.979, -8.562], [5.949, 3.986, -8.5], [0.02, 0.036, -7.193], [8.049, 3.985, -7.175], [4.02, 8.019, -7.058], [3.986, 4.046, -7.034], [4.016, 6.035, -5.635], [4.021, 2.012, -5.663], [-0.005, 6.026, -5.744], [0.0, 2.006, -5.702], [6.02, 2.007, -4.257], [6.02, 6.02, -4.257], [2.007, 2.007, -4.257], [2.007, 6.02, -4.257], [6.02, 4.013, -2.838], [6.02, 8.027, -2.838], [2.007, 4.013, -2.838], [2.007, 8.027, -2.838], [0.0, 0.0, -1.419], [0.0, 4.013, -1.419], [4.013, 0.0, -1.419], [4.013, 4.013, -1.419], [0.0, 2.007, 0.0], [0.0, 6.02, 0.0], [4.013, 2.007, 0.0], [4.013, 6.02, 0.0], [2.007, 6.02, 1.419], [2.007, 2.007, 1.419], [6.02, 6.02, 1.419], [6.02, 2.007, 1.419], [2.007, 8.027, 2.838], [2.007, 4.013, 2.838], [6.02, 8.027, 2.838], [6.02, 4.013, 2.838], [4.013, 4.013, 4.257], [4.013, 0.0, 4.257], [8.027, 4.013, 4.257], [8.027, 0.0, 4.257], [4.025, 6.008, 5.701], [3.988, 2.025, 5.684], [8.015, 6.046, 5.662], [7.963, 1.994, 5.697], [6.053, 6.008, 7.125], [1.977, 1.999, 7.13], [1.974, 5.975, 7.145], [5.964, 2.048, 7.212], [5.661, 7.943, 8.726], [1.54, 3.992, 8.707], [6.159, 4.119, 8.791], [1.776, 7.926, 8.793], [3.444, 1.766, 9.561], [3.551, 5.574, 9.495], [7.532, 1.55, 9.529], [7.379, 5.71, 10.323], [4.035, 7.633, 10.962], [8.029, 3.666, 10.917], [1.383, 6.275, 11.068], [5.452, 2.3, 11.116], [2.724, 3.688, 11.08], [5.415, 4.966, 11.135], [6.761, 7.65, 11.084], [1.411, 0.954, 11.141], [7.419, 5.65, 12.163], [3.42, 5.68, 12.353], [3.422, 1.655, 12.147], [7.435, 1.666, 12.361], [5.358, 1.024, 13.364], [2.764, 7.728, 13.35], [1.348, 5.043, 13.36], [6.782, 3.721, 13.358], [1.442, 2.341, 13.376], [5.458, 6.356, 13.395], [4.052, 3.629, 13.385], [8.064, 7.642, 13.396], [7.41, 1.671, 14.355], [3.396, 5.684, 14.355], [7.408, 5.685, 14.726], [3.397, 1.669, 14.701], [4.033, 7.628, 15.714], [8.049, 3.607, 15.711], [5.332, 5.034, 15.703], [1.326, 1.034, 15.704], [6.763, 7.764, 15.72], [2.748, 3.751, 15.708], [5.468, 2.323, 15.711], [1.456, 6.335, 15.715], [7.409, 5.688, 16.668], [3.391, 1.681, 16.669], [7.411, 1.676, 17.084], [3.394, 5.683, 17.079], [4.049, 3.608, 18.044], [8.054, 7.626, 18.039], [5.331, 1.02, 18.046], [1.32, 5.031, 18.039], [6.77, 3.76, 18.04], [2.75, 7.76, 18.038], [5.471, 6.339, 18.025], [1.458, 2.324, 18.042], [7.418, 1.679, 19.031], [3.398, 5.688, 19.036], [7.413, 5.692, 19.403], [3.395, 1.672, 19.404]]}}, {"contact_face": "(211)", "contact_strains_percent": [-0.9, -2.1], "area_angstrom2": 64.4, "formula": "B20Ge63Mo44", "electron_barrier_eV": 0.67, "hole_barrier_eV": -0.02, "interface_energy_J_per_m2": 1.6, "k_mesh": [4, 4, 1], "largest_force_eV_per_angstrom": 0.034, "relaxation_settled": true, "thickest_mixed_layer_angstrom": 0.0, "contact_atoms": 64, "contact_atoms_over_3.6_angstrom_from_the_semiconductors": 33, "structure_from_the_learned_potential": {"lattice_angstrom": [[-8.027, 0.0, 0.0], [-4.013, -8.027, 0.0], [4.345, 2.362, 34.42]], "species": ["B", "B", "Mo", "Mo", "Mo", "Mo", "Mo", "Mo", "Mo", "Mo", "B", "B", "B", "B", "Mo", "Mo", "Mo", "Mo", "Mo", "Mo", "Ge", "Ge", "Ge", "Ge", "Ge", "Ge", "Ge", "Ge", "Ge", "Ge", "Ge", "Ge", "Ge", "Ge", "Ge", "Ge", "Ge", "Ge", "Ge", "Ge", "Ge", "Ge", "Ge", "Ge", "Ge", "Ge", "Ge", "Ge", "Ge", "Ge", "Ge", "Ge", "Ge", "Ge", "Ge", "Ge", "Ge", "Ge", "Ge", "Ge", "Ge", "Ge", "Ge", "Ge", "Ge", "Ge", "Ge", "Ge", "Ge", "Ge", "Ge", "Ge", "Ge", "Ge", "Ge", "Ge", "Ge", "Ge", "Ge", "Ge", "Ge", "Ge", "Ge", "Mo", "Mo", "Mo", "Mo", "Mo", "Mo", "B", "B", "B", "B", "Mo", "Mo", "Mo", "Mo", "Mo", "Mo", "Mo", "Mo", "B", "B", "B", "B", "Mo", "Mo", "Mo", "Mo", "Mo", "Mo", "Mo", "Mo", "B", "B", "B", "B", "Mo", "Mo", "Mo", "Mo", "Mo", "Mo", "Mo", "Mo", "B", "B"], "cartesian_positions_angstrom": [[-3.402, -5.413, -15.365], [-5.433, -1.398, -15.328], [-7.637, -6.034, -15.15], [-1.626, -1.998, -15.14], [-4.937, -7.178, -14.78], [-6.981, -3.166, -14.719], [-4.292, -3.299, -14.674], [-10.293, -7.306, -14.644], [-9.578, -4.436, -14.272], [-3.598, -0.444, -14.215], [-5.797, -5.068, -14.178], [-7.812, -1.036, -14.113], [-1.514, -0.742, -13.222], [-7.547, -4.822, -13.196], [-3.705, -5.348, -13.011], [-5.781, -1.374, -12.886], [-2.913, -2.453, -12.466], [-6.242, -6.518, -12.471], [-8.928, -6.588, -12.48], [-8.278, -2.383, -12.287], [-5.657, -3.886, -12.202], [-11.742, -7.748, -12.083], [-9.809, -4.458, -11.508], [-3.944, -0.542, -11.271], [-6.548, -1.99, -10.175], [-1.647, -1.982, -10.002], [-6.582, -6.06, -9.905], [-9.119, -6.058, -9.685], [-6.056, -3.965, -8.647], [-6.094, -0.052, -8.594], [-2.04, -0.005, -8.522], [-9.912, -3.966, -8.489], [-4.011, -4.007, -7.217], [-4.067, -0.111, -7.119], [-4.044, -7.964, -7.104], [-7.943, -3.961, -7.035], [-4.017, -5.969, -5.697], [-8.024, -6.057, -5.705], [-8.019, -1.948, -5.659], [-4.017, -2.067, -5.678], [-6.02, -2.007, -4.257], [-2.007, -2.007, -4.257], [-6.02, -6.02, -4.257], [-10.033, -6.02, -4.257], [-6.02, 0.0, -2.838], [-2.007, 0.0, -2.838], [-6.02, -4.013, -2.838], [-10.033, -4.013, -2.838], [-4.013, -4.013, -1.419], [-8.027, -4.013, -1.419], [0.0, 0.0, -1.419], [-4.013, 0.0, -1.419], [-4.013, -2.007, 0.0], [-8.027, -2.007, 0.0], [-4.013, -6.02, 0.0], [-8.027, -6.02, 0.0], [-10.033, -6.02, 1.419], [-6.02, -6.02, 1.419], [-6.02, -2.007, 1.419], [-2.007, -2.007, 1.419], [-10.033, -4.013, 2.838], [-6.02, -4.013, 2.838], [-6.02, 0.0, 2.838], [-2.007, 0.0, 2.838], [-8.027, -8.027, 4.257], [-4.013, -8.027, 4.257], [-4.013, -4.013, 4.257], [-8.027, -4.013, 4.257], [-8.058, -6.024, 5.638], [-4.039, -6.02, 5.725], [-4.0, -2.044, 5.675], [-7.98, -1.969, 5.721], [-10.018, -6.064, 7.115], [-5.95, -2.104, 7.176], [-6.103, -6.035, 7.111], [-2.004, -2.009, 7.125], [-6.702, -7.994, 8.498], [-9.548, -4.036, 8.485], [-5.714, -0.038, 8.562], [-6.324, -4.142, 8.66], [-0.807, -1.457, 9.863], [-3.129, -6.132, 10.456], [-4.767, -2.134, 10.498], [-7.8, -3.65, 10.71], [-8.301, -7.482, 10.759], [-2.421, -3.49, 10.832], [-5.714, -7.316, 10.848], [-6.82, -0.571, 11.198], [-4.985, -4.596, 11.285], [-3.022, -1.169, 11.547], [-9.158, -5.232, 11.585], [-4.842, -0.881, 12.481], [-2.874, -4.93, 12.503], [-0.993, -1.502, 12.587], [-7.078, -5.526, 12.574], [-6.378, -2.667, 12.947], [-4.353, -6.67, 13.041], [-9.71, -6.813, 13.082], [-3.713, -2.792, 13.124], [-9.044, -3.952, 13.499], [-7.003, -7.981, 13.497], [-7.213, -0.545, 13.669], [-5.244, -4.557, 13.685], [-0.882, -0.301, 14.586], [-6.917, -4.302, 14.573], [-5.128, -0.884, 14.848], [-3.134, -4.902, 14.857], [-8.445, -6.051, 15.254], [-2.414, -2.031, 15.262], [-7.777, -2.194, 15.236], [-5.79, -6.203, 15.26], [-11.122, -7.37, 15.709], [-5.109, -3.35, 15.7], [-9.33, -3.943, 15.93], [-7.326, -7.952, 15.938], [-2.999, -3.669, 16.83], [-9.01, -7.685, 16.829], [-7.223, -4.26, 17.051], [-1.205, -0.243, 17.056], [-6.542, -1.399, 17.502], [-4.541, -5.419, 17.506], [-9.91, -5.581, 17.497], [-3.879, -1.556, 17.508], [-9.201, -2.71, 17.897], [-7.196, -6.73, 17.919], [-11.437, -7.312, 18.184], [-5.411, -3.306, 18.175]]}, "structure_relaxed_in_r2scan": {"lattice_angstrom": [[-8.027, 0.0, 0.0], [-4.013, -8.027, 0.0], [4.399, 2.445, 34.372]], "species": ["B", "B", "Mo", "Mo", "Mo", "Mo", "Mo", "Mo", "Mo", "Mo", "B", "B", "B", "B", "Mo", "Mo", "Mo", "Mo", "Mo", "Mo", "Ge", "Ge", "Ge", "Ge", "Ge", "Ge", "Ge", "Ge", "Ge", "Ge", "Ge", "Ge", "Ge", "Ge", "Ge", "Ge", "Ge", "Ge", "Ge", "Ge", "Ge", "Ge", "Ge", "Ge", "Ge", "Ge", "Ge", "Ge", "Ge", "Ge", "Ge", "Ge", "Ge", "Ge", "Ge", "Ge", "Ge", "Ge", "Ge", "Ge", "Ge", "Ge", "Ge", "Ge", "Ge", "Ge", "Ge", "Ge", "Ge", "Ge", "Ge", "Ge", "Ge", "Ge", "Ge", "Ge", "Ge", "Ge", "Ge", "Ge", "Ge", "Ge", "Ge", "Mo", "Mo", "Mo", "Mo", "Mo", "Mo", "B", "B", "B", "B", "Mo", "Mo", "Mo", "Mo", "Mo", "Mo", "Mo", "Mo", "B", "B", "B", "B", "Mo", "Mo", "Mo", "Mo", "Mo", "Mo", "Mo", "Mo", "B", "B", "B", "B", "Mo", "Mo", "Mo", "Mo", "Mo", "Mo", "Mo", "Mo", "B", "B"], "cartesian_positions_angstrom": [[-3.806, -5.394, -15.13], [-5.809, -1.391, -15.065], [-7.643, -6.005, -14.958], [-1.618, -1.989, -14.939], [-5.009, -7.351, -14.668], [-7.029, -3.329, -14.608], [-4.358, -3.186, -14.676], [-10.376, -7.224, -14.664], [-9.728, -4.494, -14.298], [-3.72, -0.497, -14.273], [-5.517, -5.17, -14.312], [-7.513, -1.16, -14.232], [-1.862, -0.777, -12.952], [-7.89, -4.824, -12.908], [-3.744, -5.347, -12.858], [-5.79, -1.379, -12.702], [-3.129, -2.678, -12.377], [-6.327, -6.477, -12.466], [-9.156, -6.712, -12.463], [-8.372, -2.441, -12.355], [-5.761, -3.889, -12.212], [-11.846, -7.805, -12.173], [-9.69, -4.489, -11.475], [-3.632, -0.434, -11.46], [-6.579, -1.975, -10.173], [-1.638, -2.008, -10.007], [-6.564, -6.033, -9.855], [-9.092, -6.082, -9.643], [-6.068, -3.938, -8.636], [-6.1, -0.062, -8.57], [-1.991, -0.001, -8.51], [-9.924, -3.981, -8.476], [-4.025, -4.007, -7.199], [-4.042, -0.114, -7.124], [-4.025, -7.967, -7.064], [-7.95, -3.972, -7.037], [-4.021, -5.966, -5.681], [-8.021, -6.059, -5.712], [-8.019, -1.966, -5.655], [-4.014, -2.066, -5.676], [-6.02, -2.007, -4.257], [-2.007, -2.007, -4.257], [-6.02, -6.02, -4.257], [-10.033, -6.02, -4.257], [-6.02, 0.0, -2.838], [-2.007, 0.0, -2.838], [-6.02, -4.013, -2.838], [-10.033, -4.013, -2.838], [-4.013, -4.013, -1.419], [-8.027, -4.013, -1.419], [0.0, 0.0, -1.419], [-4.013, 0.0, -1.419], [-4.013, -2.007, 0.0], [-8.027, -2.007, 0.0], [-4.013, -6.02, 0.0], [-8.027, -6.02, 0.0], [-10.033, -6.02, 1.419], [-6.02, -6.02, 1.419], [-6.02, -2.007, 1.419], [-2.007, -2.007, 1.419], [-10.033, -4.013, 2.838], [-6.02, -4.013, 2.838], [-6.02, 0.0, 2.838], [-2.007, 0.0, 2.838], [-8.027, -8.027, 4.257], [-4.013, -8.027, 4.257], [-4.013, -4.013, 4.257], [-8.027, -4.013, 4.257], [-8.039, -6.027, 5.636], [-3.988, -6.02, 5.734], [-4.032, -2.044, 5.654], [-8.021, -1.958, 5.715], [-9.958, -6.06, 7.168], [-5.982, -2.074, 7.145], [-6.073, -6.03, 7.092], [-2.058, -1.987, 7.111], [-6.732, -7.975, 8.52], [-9.494, -3.985, 8.526], [-5.665, -0.073, 8.6], [-6.412, -4.094, 8.556], [-0.913, -1.514, 9.97], [-2.99, -6.136, 10.606], [-4.798, -2.164, 10.642], [-7.634, -3.649, 10.758], [-8.275, -7.494, 10.845], [-2.345, -3.538, 10.922], [-5.661, -7.262, 10.82], [-6.839, -0.589, 11.116], [-4.997, -4.652, 11.22], [-2.792, -1.23, 11.387], [-8.904, -5.285, 11.428], [-5.163, -0.808, 12.651], [-3.218, -4.843, 12.714], [-0.92, -1.484, 12.693], [-7.009, -5.495, 12.692], [-6.363, -2.789, 13.024], [-4.342, -6.81, 13.082], [-9.708, -6.67, 13.06], [-3.694, -2.671, 13.109], [-9.089, -3.982, 13.398], [-7.054, -8.032, 13.367], [-6.882, -0.59, 13.471], [-4.912, -4.615, 13.538], [-1.227, -0.234, 14.799], [-7.245, -4.248, 14.79], [-5.074, -0.799, 14.959], [-3.068, -4.839, 14.978], [-8.456, -6.165, 15.326], [-2.428, -2.139, 15.32], [-7.767, -2.047, 15.215], [-5.783, -6.05, 15.248], [-11.187, -7.404, 15.622], [-5.166, -3.368, 15.608], [-8.981, -3.967, 15.736], [-6.973, -7.978, 15.723], [-3.341, -3.597, 17.056], [-9.358, -7.609, 17.069], [-7.161, -4.186, 17.169], [-1.137, -0.16, 17.17], [-6.532, -1.505, 17.56], [-4.53, -5.52, 17.556], [-9.889, -5.412, 17.476], [-3.853, -1.406, 17.469], [-9.257, -2.738, 17.797], [-7.236, -6.765, 17.837], [-11.076, -7.329, 17.985], [-5.064, -3.32, 17.987]]}}, {"contact_face": "(110)", "contact_strains_percent": [5.9, -1.9], "area_angstrom2": 96.6, "formula": "B30Ge88Mo70", "electron_barrier_eV": 0.59, "hole_barrier_eV": 0.07, "interface_energy_J_per_m2": 1.45, "rough_electron_barriers_at_the_semiconductors_upper_and_lower_faces_from_the_field_in_its_middle_eV": [0.52, 0.65], "k_mesh": [4, 2, 1], "largest_force_eV_per_angstrom": 0.093, "relaxation_settled": true, "thickest_mixed_layer_angstrom": 0.0, "contact_atoms": 100, "contact_atoms_over_3.6_angstrom_from_the_semiconductors": 70, "structure_from_the_learned_potential": {"lattice_angstrom": [[-8.027, 0.0, 0.0], [-4.013, -12.04, 0.0], [4.641, 2.541, 34.048]], "species": ["Mo", "Mo", "Mo", "Mo", "Mo", "B", "B", "B", "B", "B", "B", "B", "B", "B", "B", "Mo", "Mo", "Mo", "Mo", "Mo", "Mo", "Mo", "Mo", "Mo", "Mo", "Mo", "Mo", "Mo", "Mo", "Mo", "Ge", "Ge", "Ge", "Ge", "Ge", "Ge", "Ge", "Ge", "Ge", "Ge", "Ge", "Ge", "Ge", "Ge", "Ge", "Ge", "Ge", "Ge", "Ge", "Ge", "Ge", "Ge", "Ge", "Ge", "Ge", "Ge", "Ge", "Ge", "Ge", "Ge", "Ge", "Ge", "Ge", "Ge", "Ge", "Ge", "Ge", "Ge", "Ge", "Ge", "Ge", "Ge", "Ge", "Ge", "Ge", "Ge", "Ge", "Ge", "Ge", "Ge", "Ge", "Ge", "Ge", "Ge", "Ge", "Ge", "Ge", "Ge", "Ge", "Ge", "Ge", "Ge", "Ge", "Ge", "Ge", "Ge", "Ge", "Ge", "Ge", "Ge", "Ge", "Ge", "Ge", "Ge", "Ge", "Ge", "Ge", "Ge", "Ge", "Ge", "Ge", "Ge", "Ge", "Ge", "Ge", "Ge", "Ge", "Ge", "Mo", "Mo", "Mo", "Mo", "Mo", "Mo", "Mo", "Mo", "Mo", "Mo", "Mo", "Mo", "Mo", "Mo", "Mo", "B", "B", "B", "B", "B", "B", "B", "B", "B", "B", "Mo", "Mo", "Mo", "Mo", "Mo", "Mo", "Mo", "Mo", "Mo", "Mo", "Mo", "Mo", "Mo", "Mo", "Mo", "Mo", "Mo", "Mo", "Mo", "Mo", "B", "B", "B", "B", "B", "B", "B", "B", "B", "B", "Mo", "Mo", "Mo", "Mo", "Mo", "Mo", "Mo", "Mo", "Mo", "Mo", "Mo", "Mo", "Mo", "Mo", "Mo"], "cartesian_positions_angstrom": [[-4.652, -3.154, -13.853], [-0.604, -0.755, -13.854], [-8.623, -5.578, -13.835], [-8.663, -10.368, -13.818], [-4.639, -7.984, -13.805], [-4.839, -0.705, -13.241], [-4.817, -10.342, -13.218], [-2.475, -2.13, -13.234], [-4.823, -5.529, -13.206], [-8.844, -3.087, -13.231], [-6.508, -4.528, -13.2], [-10.529, -11.758, -13.199], [-6.518, -9.351, -13.188], [-8.846, -7.912, -13.177], [-2.507, -6.94, -13.18], [-2.697, -4.501, -12.713], [-6.724, -11.771, -12.705], [-6.718, -2.1, -12.618], [-10.721, -9.303, -12.583], [-6.713, -6.943, -12.577], [-3.982, -2.03, -11.471], [-8.071, -4.434, -11.448], [-4.059, -11.679, -11.432], [-8.038, -9.278, -11.393], [-4.022, -6.808, -11.369], [-5.33, -4.412, -11.227], [-9.347, -11.731, -11.22], [-5.354, -9.298, -11.204], [-1.338, -2.053, -11.243], [-9.368, -6.828, -11.196], [-2.717, -4.541, -10.233], [-6.731, -11.498, -10.23], [-6.615, -2.009, -10.094], [-10.714, -9.699, -10.057], [-6.72, -6.383, -10.058], [-9.987, -7.779, -8.733], [-5.967, -8.291, -8.734], [-10.022, -12.026, -8.648], [-6.006, -4.005, -8.653], [-2.007, -3.289, -8.315], [-2.02, -0.704, -8.301], [-8.004, -8.143, -7.232], [-3.991, -7.908, -7.23], [-7.984, -4.02, -7.138], [-7.99, 0.01, -7.133], [-4.063, -3.895, -7.05], [-4.068, -0.092, -7.04], [-8.021, -6.096, -5.753], [-7.974, -2.006, -5.681], [-4.01, -5.979, -5.708], [-4.058, -1.998, -5.57], [-8.026, -10.06, -5.698], [-4.007, -9.952, -5.748], [-6.02, -10.033, -4.257], [-6.02, -6.02, -4.257], [-10.033, -10.033, -4.257], [-2.007, -6.02, -4.257], [-2.007, -2.007, -4.257], [-6.02, -2.007, -4.257], [-6.02, -8.027, -2.838], [-6.02, -4.013, -2.838], [-10.033, -8.027, -2.838], [-2.007, -4.013, -2.838], [-2.007, 0.0, -2.838], [-6.02, 0.0, -2.838], [-4.013, -12.04, -1.419], [-4.013, -8.027, -1.419], [-8.027, -12.04, -1.419], [-8.027, -8.027, -1.419], [-8.027, -4.013, -1.419], [-4.013, -4.013, -1.419], [-4.013, -10.033, 0.0], [-4.013, -6.02, 0.0], [-8.027, -10.033, 0.0], [-8.027, -6.02, 0.0], [-8.027, -2.007, 0.0], [-4.013, -2.007, 0.0], [-6.02, -2.007, 1.419], [-10.033, -10.033, 1.419], [-2.007, -2.007, 1.419], [-6.02, -10.033, 1.419], [-6.02, -6.02, 1.419], [-2.007, -6.02, 1.419], [-6.02, 0.0, 2.838], [-10.033, -8.027, 2.838], [-2.007, 0.0, 2.838], [-6.02, -8.027, 2.838], [-6.02, -4.013, 2.838], [-2.007, -4.013, 2.838], [-4.013, -4.013, 4.257], [-8.027, -12.04, 4.257], [-8.027, -4.013, 4.257], [-4.013, -12.04, 4.257], [-4.013, -8.027, 4.257], [-8.027, -8.027, 4.257], [-4.021, -2.022, 5.682], [-8.03, -10.046, 5.718], [-8.046, -2.01, 5.667], [-3.984, -10.045, 5.684], [-3.998, -6.005, 5.679], [-8.026, -5.996, 5.703], [-5.99, -5.981, 7.107], [-6.05, -2.016, 7.08], [-5.977, -10.044, 7.11], [-2.01, -2.027, 7.108], [-2.019, -6.014, 7.143], [-10.047, -10.07, 7.186], [-6.129, -8.017, 8.507], [-9.964, -8.039, 8.608], [-6.143, -12.029, 8.598], [-6.084, -3.992, 8.632], [-9.972, -12.098, 8.653], [-1.983, -4.022, 8.682], [-7.997, -10.222, 9.877], [-8.016, -5.397, 9.889], [-4.051, -3.063, 9.921], [-8.072, -0.651, 9.916], [-4.064, -7.697, 9.917], [-6.723, -7.892, 11.039], [-10.731, -10.301, 11.094], [-2.719, -0.677, 11.072], [-6.721, -3.09, 11.095], [-2.723, -5.464, 11.117], [-9.39, -7.834, 11.146], [-5.352, -0.626, 11.164], [-1.341, -3.056, 11.183], [-5.358, -10.297, 11.222], [-5.351, -5.458, 11.236], [-8.096, -10.373, 12.42], [-8.091, -5.549, 12.438], [-4.078, -7.987, 12.434], [-8.081, -0.753, 12.444], [-4.077, -3.138, 12.453], [-10.228, -11.403, 13.017], [-3.864, -10.429, 13.026], [-6.227, -8.969, 13.018], [-7.898, -8.009, 13.025], [-6.222, -4.162, 13.043], [-2.202, -6.591, 13.037], [-2.2, -1.764, 13.035], [-3.875, -5.612, 13.05], [-7.898, -3.2, 13.046], [-3.879, -0.793, 13.044], [-6.014, -11.435, 13.631], [-10.031, -9.05, 13.655], [-6.018, -6.629, 13.648], [-2.006, -4.23, 13.665], [-6.021, -1.826, 13.671], [-0.711, -1.908, 14.918], [-8.732, -11.537, 14.906], [-4.723, -9.128, 14.916], [-8.735, -6.727, 14.913], [-4.718, -4.313, 14.93], [-7.385, -4.279, 15.055], [-3.366, -1.868, 15.05], [-11.398, -11.5, 15.04], [-7.384, -9.092, 15.035], [-3.374, -6.687, 15.05], [-6.079, -1.953, 16.313], [-6.075, -11.577, 16.3], [-10.091, -9.162, 16.308], [-6.076, -6.756, 16.311], [-2.062, -4.362, 16.319], [-4.178, -0.583, 16.914], [-4.181, -10.216, 16.92], [-8.186, -7.814, 16.925], [-4.18, -5.406, 16.939], [-8.202, -2.992, 16.931], [-1.892, -1.987, 16.93], [-9.925, -11.61, 16.912], [-5.918, -9.194, 16.92], [-9.931, -6.788, 16.929], [-5.906, -4.395, 16.936], [-4.018, -3.055, 17.545], [-8.038, -0.646, 17.536], [-8.036, -10.278, 17.534], [-4.027, -7.873, 17.551], [-8.038, -5.471, 17.561], [-2.726, -0.727, 18.865], [-10.754, -10.362, 18.866], [-6.739, -7.945, 18.878], [-2.726, -5.546, 18.899], [-6.74, -3.144, 18.876], [-1.386, -3.116, 18.887], [-5.396, -0.707, 18.854], [-5.406, -10.33, 18.867], [-9.411, -7.922, 18.873], [-5.397, -5.52, 18.895]]}, "structure_relaxed_in_r2scan": {"lattice_angstrom": [[-8.027, 0.0, 0.0], [-4.013, -12.04, 0.0], [4.634, 2.528, 34.052]], "species": ["Mo", "Mo", "Mo", "Mo", "Mo", "B", "B", "B", "B", "B", "B", "B", "B", "B", "B", "Mo", "Mo", "Mo", "Mo", "Mo", "Mo", "Mo", "Mo", "Mo", "Mo", "Mo", "Mo", "Mo", "Mo", "Mo", "Ge", "Ge", "Ge", "Ge", "Ge", "Ge", "Ge", "Ge", "Ge", "Ge", "Ge", "Ge", "Ge", "Ge", "Ge", "Ge", "Ge", "Ge", "Ge", "Ge", "Ge", "Ge", "Ge", "Ge", "Ge", "Ge", "Ge", "Ge", "Ge", "Ge", "Ge", "Ge", "Ge", "Ge", "Ge", "Ge", "Ge", "Ge", "Ge", "Ge", "Ge", "Ge", "Ge", "Ge", "Ge", "Ge", "Ge", "Ge", "Ge", "Ge", "Ge", "Ge", "Ge", "Ge", "Ge", "Ge", "Ge", "Ge", "Ge", "Ge", "Ge", "Ge", "Ge", "Ge", "Ge", "Ge", "Ge", "Ge", "Ge", "Ge", "Ge", "Ge", "Ge", "Ge", "Ge", "Ge", "Ge", "Ge", "Ge", "Ge", "Ge", "Ge", "Ge", "Ge", "Ge", "Ge", "Ge", "Ge", "Mo", "Mo", "Mo", "Mo", "Mo", "Mo", "Mo", "Mo", "Mo", "Mo", "Mo", "Mo", "Mo", "Mo", "Mo", "B", "B", "B", "B", "B", "B", "B", "B", "B", "B", "Mo", "Mo", "Mo", "Mo", "Mo", "Mo", "Mo", "Mo", "Mo", "Mo", "Mo", "Mo", "Mo", "Mo", "Mo", "Mo", "Mo", "Mo", "Mo", "Mo", "B", "B", "B", "B", "B", "B", "B", "B", "B", "B", "Mo", "Mo", "Mo", "Mo", "Mo", "Mo", "Mo", "Mo", "Mo", "Mo", "Mo", "Mo", "Mo", "Mo", "Mo"], "cartesian_positions_angstrom": [[-4.654, -3.185, -13.883], [-0.602, -0.761, -13.877], [-8.626, -5.615, -13.854], [-8.653, -10.394, -13.829], [-4.644, -8.012, -13.819], [-4.834, -0.723, -13.258], [-4.793, -10.356, -13.244], [-2.46, -2.134, -13.267], [-4.814, -5.542, -13.226], [-8.826, -3.101, -13.267], [-6.497, -4.541, -13.211], [-10.506, -11.752, -13.216], [-6.512, -9.349, -13.197], [-8.832, -7.92, -13.177], [-2.499, -6.946, -13.187], [-2.691, -4.496, -12.776], [-6.721, -11.778, -12.768], [-6.709, -2.1, -12.675], [-10.717, -9.298, -12.635], [-6.687, -6.933, -12.604], [-3.953, -2.056, -11.513], [-8.079, -4.474, -11.491], [-4.043, -11.734, -11.478], [-8.019, -9.329, -11.414], [-4.012, -6.819, -11.382], [-5.306, -4.402, -11.245], [-9.352, -11.762, -11.213], [-5.333, -9.324, -11.225], [-1.286, -2.074, -11.29], [-9.363, -6.841, -11.195], [-2.673, -4.487, -10.272], [-6.671, -11.561, -10.263], [-6.613, -2.002, -10.113], [-10.688, -9.704, -10.077], [-6.675, -6.33, -10.038], [-9.99, -7.795, -8.718], [-5.958, -8.28, -8.75], [-9.987, -12.037, -8.631], [-5.988, -3.992, -8.645], [-2.018, -3.26, -8.283], [-2.051, -0.662, -8.23], [-7.989, -8.129, -7.24], [-3.982, -7.931, -7.233], [-7.981, -4.013, -7.136], [-7.972, 0.006, -7.129], [-4.062, -3.924, -7.039], [-4.082, -0.062, -6.985], [-8.021, -6.094, -5.75], [-7.972, -2.007, -5.679], [-4.016, -6.006, -5.699], [-4.064, -2.01, -5.573], [-8.028, -10.026, -5.677], [-4.008, -9.959, -5.742], [-6.02, -10.033, -4.257], [-6.02, -6.02, -4.257], [-10.033, -10.033, -4.257], [-2.007, -6.02, -4.257], [-2.007, -2.007, -4.257], [-6.02, -2.007, -4.257], [-6.02, -8.027, -2.838], [-6.02, -4.013, -2.838], [-10.033, -8.027, -2.838], [-2.007, -4.013, -2.838], [-2.007, 0.0, -2.838], [-6.02, 0.0, -2.838], [-4.013, -12.04, -1.419], [-4.013, -8.027, -1.419], [-8.027, -12.04, -1.419], [-8.027, -8.027, -1.419], [-8.027, -4.013, -1.419], [-4.013, -4.013, -1.419], [-4.013, -10.033, 0.0], [-4.013, -6.02, 0.0], [-8.027, -10.033, 0.0], [-8.027, -6.02, 0.0], [-8.027, -2.007, 0.0], [-4.013, -2.007, 0.0], [-6.02, -2.007, 1.419], [-10.033, -10.033, 1.419], [-2.007, -2.007, 1.419], [-6.02, -10.033, 1.419], [-6.02, -6.02, 1.419], [-2.007, -6.02, 1.419], [-6.02, 0.0, 2.838], [-10.033, -8.027, 2.838], [-2.007, 0.0, 2.838], [-6.02, -8.027, 2.838], [-6.02, -4.013, 2.838], [-2.007, -4.013, 2.838], [-4.013, -4.013, 4.257], [-8.027, -12.04, 4.257], [-8.027, -4.013, 4.257], [-4.013, -12.04, 4.257], [-4.013, -8.027, 4.257], [-8.027, -8.027, 4.257], [-4.021, -2.024, 5.674], [-8.034, -10.047, 5.709], [-8.054, -2.008, 5.663], [-3.982, -10.043, 5.671], [-3.998, -6.005, 5.678], [-8.023, -5.991, 5.702], [-5.987, -5.974, 7.12], [-6.049, -2.014, 7.067], [-5.977, -10.031, 7.099], [-2.017, -2.018, 7.126], [-2.018, -6.022, 7.156], [-10.051, -10.071, 7.182], [-6.077, -8.013, 8.492], [-9.96, -8.046, 8.61], [-6.13, -12.007, 8.586], [-6.02, -3.966, 8.623], [-10.005, -12.113, 8.621], [-1.957, -4.023, 8.702], [-8.002, -10.232, 9.89], [-7.98, -5.448, 9.897], [-4.05, -2.866, 9.92], [-8.066, -0.693, 9.939], [-4.071, -7.681, 9.95], [-6.759, -7.907, 11.012], [-10.722, -10.294, 11.132], [-2.696, -0.639, 11.068], [-6.71, -3.122, 11.09], [-2.716, -5.451, 11.12], [-9.391, -7.823, 11.144], [-5.35, -0.565, 11.16], [-1.364, -3.069, 11.174], [-5.367, -10.308, 11.268], [-5.365, -5.451, 11.263], [-8.097, -10.343, 12.466], [-8.097, -5.565, 12.476], [-4.073, -7.982, 12.48], [-8.08, -0.774, 12.487], [-4.08, -3.134, 12.479], [-10.232, -11.41, 13.037], [-3.862, -10.455, 13.052], [-6.243, -8.963, 13.018], [-7.902, -8.015, 13.05], [-6.231, -4.175, 13.053], [-2.211, -6.601, 13.048], [-2.213, -1.771, 13.037], [-3.884, -5.623, 13.059], [-7.899, -3.226, 13.046], [-3.885, -0.799, 13.055], [-6.014, -11.451, 13.632], [-10.036, -9.054, 13.658], [-6.023, -6.646, 13.64], [-2.015, -4.239, 13.653], [-6.021, -1.836, 13.651], [-0.711, -1.938, 14.91], [-8.736, -11.542, 14.894], [-4.725, -9.146, 14.909], [-8.747, -6.731, 14.91], [-4.721, -4.316, 14.914], [-7.379, -4.294, 15.063], [-3.36, -1.882, 15.075], [-11.393, -11.512, 15.051], [-7.373, -9.102, 15.066], [-3.375, -6.688, 15.066], [-6.076, -1.962, 16.317], [-6.07, -11.595, 16.319], [-10.091, -9.162, 16.322], [-6.071, -6.767, 16.33], [-2.058, -4.367, 16.33], [-4.18, -0.578, 16.893], [-4.185, -10.217, 16.906], [-8.191, -7.802, 16.907], [-4.18, -5.402, 16.924], [-8.197, -2.997, 16.917], [-1.88, -1.997, 16.924], [-9.907, -11.624, 16.902], [-5.904, -9.211, 16.917], [-9.92, -6.791, 16.923], [-5.895, -4.417, 16.927], [-4.025, -3.062, 17.529], [-8.024, -0.65, 17.519], [-8.036, -10.281, 17.513], [-4.02, -7.877, 17.535], [-8.033, -5.471, 17.542], [-2.714, -0.744, 18.853], [-10.758, -10.38, 18.844], [-6.735, -7.96, 18.864], [-2.72, -5.567, 18.89], [-6.744, -3.174, 18.856], [-1.38, -3.112, 18.876], [-5.376, -0.716, 18.842], [-5.394, -10.329, 18.855], [-9.394, -7.911, 18.864], [-5.378, -5.523, 18.895]]}}], "notes_on_the_results": {"notes": ["at hole barriers under 0.02 eV the Fermi level is inside r²SCAN's own valence band, whose holes may hold the barrier up", "the search could add or remove atoms at the chemical potentials given, as if from a reservoir, and the interface energy includes what that gained; had the two crystals been their only source, with pure elements left over, the same cells would give 1.71 J/m², or less if those elements reacted in turn"]}, "run_times": ["structure search with the learned potential PET-MAD, 4 runs (127 to 195 atoms): 595 to 1,198 s each on 16 vCPUs (AMD EPYC, Intel Xeon).", "r²SCAN relaxation in our DFT code, 4 runs (127 to 195 atoms): 203 to 445 s each on 16 vCPUs (AMD EPYC, Intel Xeon).", "r²SCAN single point in our DFT code (195 atoms): 350 s on 60 vCPUs (AMD EPYC).", "r²SCAN single point in our DFT code, 2 runs (127 to 136 atoms): 203 to 287 s each on 16 vCPUs (AMD EPYC).", "r²SCAN single point in our DFT code (188 atoms): 177 s on 60 vCPUs (AMD EPYC)."]}